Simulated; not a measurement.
{"formula": "Rb3Sr2UTe6", "space_group": "C2/m", "property": "altermagnetism and spin splitting", "method": {"name": "r²SCAN+rVV10", "program": "dft", "known_error": "Its classing of a given order agreed with a second analysis for all 137 antiferromagnets in our tests, so it is as sure as the calculated order and structure."}, "notes": ["These values belong to the calculated collinear order, which may well not be the real one, and another order would have others.", "The values leave out spin–orbit coupling.", "The remaining notes are on the crystal's structure and ground state.", "A partly filled 5f shell has several states in r²SCAN, and a calculation can end in one that is up to 0.1 eV per atom above the lowest, with another gap and another ranking of the magnetic orders.", "The moments on uranium are the spins alone, without the orbital moment, which opposes the spin and is usually as large or larger. The real moments on uranium, and their order, may be quite different, or they may vanish.", "With moments on an open 5f shell, the gap in r²SCAN+rVV10 was typically one to two thirds of HSE06's in our tests, both without spin–orbit coupling, which may narrow them.", "r²SCAN+rVV10 can choose the wrong magnetic order, or give one to a crystal that really has none."], "values": {"is_altermagnet": false, "largest_spin_moment_within_a_sphere_μB": 1.7}, "structure": {"cell": {"a": 8.129, "b": 14.054, "c": 8.801, "beta": 107.92}, "sites": [["Rb", "2a", 0, 0, 0], ["Rb", "4g", 0, 0.3245, 0], ["Sr", "4h", 0, 0.1655, 0.5], ["U", "2d", 0, 0.5, 0.5], ["Te", "4i", 0.2668, 0, 0.7098], ["Te", "8j", 0.2214, 0.347, 0.7063]], "relaxed_in": "r²SCAN+rVV10", "starting_structure": "a calculated one from the Alexandria database"}, "ground_state": {"method": "r²SCAN+rVV10", "program": "dft", "energy_above_hull_meV_per_atom": 0, "magnetic_order": "antiferromagnetic"}, "notes_on_the_results": {"notes": ["In the calculated order, spins are opposed in 2/3 of the U–U pairs at 8.12 Å and in none at 8.80 Å. The real crystal's pattern can be another.", "It isn't an altermagnet, since a translation takes one spin's atoms to the other's, which makes the two spins' bands the same at every k-point. None of the orders that were searched is one."]}}